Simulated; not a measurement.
{"formula": "FrTa(PO4)2", "space_group": "C2/m", "property": "refractive index and optical absorption", "method": {"name": "r²SCAN by independent particles, moved to HSE06's gap, without excitons, local fields, phonons or spin–orbit coupling", "program": "dft", "known_error": "In our tests on 54 crystals with direct gaps over 1.2 eV, it missed the refractive index measured below the gap by 3% on average, while Abbe numbers were about a quarter too high, and absorption near the edge was often only half the measured."}, "notes": ["The onsets share the error of HSE06's gap. In our tests on 35 oxides of early transition metals to which it gave over 4 eV, HSE06's gap was always wider than the measured one, mostly an edge of absorption, by 1.0 eV on average.", "Coordinates of k are in the reciprocal axes of the conventional cell.", "The remaining notes are on the crystal's structure and ground state.", "Nearly all the compounds of Fr from which the hull is built are copies of like elements' compounds, so a missing competing phase is likelier than usual.", "In a wide-gap oxide of Ti, V, Nb, Ta, Mo or W, the gap in r²SCAN is typically 0 to 15% below the measured edge of absorption, by our tests."], "caution": "Some of these results are doubtful; see the notes after them.", "structure": {"cell": {"a": 8.768, "b": 5.251, "c": 9.08, "beta": 93.31}, "sites": [["Fr", "2a", 0, 0, 0], ["Ta", "2c", 0, 0, 0.5], ["P", "4i", 0.3555, 0, 0.6879], ["O", "4i", 0.2099, 0, 0.5812], ["O", "4i", 0.3228, 0, 0.8457], ["O", "8j", 0.0502, 0.2637, 0.3562]], "relaxed_in": "r²SCAN", "starting_structure": "a guess, made by putting other elements into another crystal's structure, with its cell estimated from like compounds, by learned potentials and a fit to DFT's volumes"}, "values": {"refractive_index_at_long_wavelengths": 1.67, "electronic_permittivity": 2.8, "refractive_index_at_589_nm": 1.7, "refractive_index_at_589_nm_by_polarisation": {"along b": 1.69, "at 32° from c": 1.69, "at 36° from a": 1.71}, "birefringence_at_long_wavelengths": 0.018, "birefringence_at_589_nm": 0.02, "abbe_number": 38, "onset_of_direct_absorption_at_1_per_μm_eV": 5.28, "onset_above_band_gap_eV": 0.21, "onset_of_direct_absorption_at_10_per_μm_eV": 5.47, "direct_absorption_at_589_nm_per_μm": 0, "efficiency_of_an_ideal_solar_cell_0.5_μm_thick_by_direct_absorption_percent": 0.0}, "ground_state": {"method": "r²SCAN", "program": "dft", "energy_above_hull_meV_per_atom": 0, "magnetic_order": "none"}, "notes_on_the_results": {"notes": ["Every transition is moved up by 1.14 eV, which makes the least direct gap 5.20 eV, as in HSE06. The band gap in HSE06 is 5.07 eV, and without phonons nothing is absorbed between the two.", "The transition across r²SCAN's least direct gap, at the zone-boundary point k = (0, 0, 0.5), is forbidden or nearly so: its Kane energy 2|p|²/m is under 0.01 eV. The first transition at that point whose mean Kane energy is 1 eV or more lies 0.34 eV higher.", "The polarisations' onsets lie close together: their spread, from where one reaches 1 per μm to where all do, is 0.07 eV.", "Up to 12 eV, the mean ε₂, smoothed by 0.1 eV, has peaks of 2.6 at 6.2 eV, 1.8 at 7.2 eV and 2.1 at 10.7 eV.", "Spin–orbit coupling, which is left out, narrows the least direct gap by 0.10 eV, and may move the onsets by as much."]}, "run_times": {"this_property": ["HSE06 single point with band energies (12 atoms, 30 k-points, bands at 4 k-points): 11 s on 16 vCPUs (Intel Xeon).", "r²SCAN single point with independent-particle optics, 2 runs (12 atoms, 96 k-points): 40 s (1 k-point for the optics, 29 empty bands) and 11 min (48 empty bands, k·p interpolation between the k-points) on 4 vCPUs (Intel Xeon).", "Together these used 48 vCPU-minutes."]}}